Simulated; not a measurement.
{"formula": "Ba2RhZn", "space_group": "P2_1/m", "property": "relaxed structure and formation energy", "method": {"name": "r²SCAN", "program": "dft", "known_error": "On alloys and other crystals with few anions or none in our tests, it missed measured formation enthalpies by 0.05 eV per atom and volumes by 1.5% on average. Its competing phases and elements may have used any of our builds. Put on one zero, their energies agreed within 0.13 meV per atom in nine of ten, but about one magnetic run in fifty ended in another state."}, "notes": ["The hull is built from a list of measured and predicted phases of these elements, in the same method. Most of those were relaxed by a learned potential and then loosely by DFT, which in a few left the potential's cell as it was.", "In our tests the cohesive energies of 22 transition metals missed by 0.4 eV per atom on average, and a compound carries its elements' errors in proportion.", "The states at the Fermi level are averaged over about 0.1 eV.", "A label such as Ba1 counts that element's sites, in the structure's order.", "The formation energy is relative to bcc Ba, fcc Rh and hcp Zn."], "caution": "Some of these results are doubtful; see the notes after them.", "structure": {"cell": {"a": 6.889, "b": 4.437, "c": 9.143, "beta": 108.7}, "sites": [["Ba", "2e", 0.2412, 0.25, 0.4565], ["Ba", "2e", 0.2338, 0.25, 0.9134], ["Rh", "2e", 0.5439, 0.25, 0.2627], ["Zn", "2e", 0.6389, 0.25, 0.7849]], "relaxed_in": "r²SCAN", "before_relaxation": {"source": "a guess, made by putting other elements into a known structure and scaling its cell", "space_group": "P2_1/m", "cell": {"a": 6.697, "b": 4.505, "c": 9.207, "beta": 111.17}, "sites": [["Ba", "2e", 0.2175, 0.25, 0.4479], ["Ba", "2e", 0.2302, 0.25, 0.9109], ["Rh", "2e", 0.6099, 0.25, 0.2779], ["Zn", "2e", 0.6424, 0.25, 0.7832]]}}, "values": {"formation_energy_eV_per_atom": -0.296, "energy_above_hull_meV_per_atom": 55, "cohesive_energy_eV_per_atom": 3.04, "band_gap_eV": 0.0, "states_at_fermi_level_per_eV_per_atom": 0.51, "unenhanced_sommerfeld_coefficient_mJ_per_K2_per_mol_of_atoms": 1.21, "density_g_per_cm3": 5.56, "volume_Å3_per_atom": 33.09, "magnetic_order": "none", "dimensions_of_bonding": 3, "is_polar": false, "nearest_neighbours_Å": {"Rh–Zn": 2.52, "Ba–Rh": 3.14}, "neighbours": {"Ba1": "3 Rh (1 at 3.14 and 2 at 3.36 Å) and 3 Zn (1 at 3.35 and 2 at 3.41 Å)", "Ba2": "3 Rh (1 at 3.22 and 2 at 3.38 Å) and 4 Zn (1 at 3.36, 2 at 3.43 and 1 at 3.88 Å)", "Rh": "2 Zn at 2.52 Å (123° apart) and 6 Ba at 3.14 to 3.38 Å", "Zn": "2 Rh at 2.52 Å (123° apart) and 7 Ba (6 at 3.35 to 3.43 and 1 at 3.88 Å)"}, "lowest_mixture_of_other_formulas": [{"formula": "Ba4Rh", "space_group": "P3_121", "share_of_atoms": 0.463, "formation_energy_eV_per_atom": -0.199, "structure_is_by_analogy": true}, {"formula": "Ba3Rh4Zn4", "space_group": "I-43m", "share_of_atoms": 0.306, "formation_energy_eV_per_atom": -0.416, "structure_is_from": "OQMD"}, {"formula": "BaRhZn3", "space_group": "Imma", "share_of_atoms": 0.232, "formation_energy_eV_per_atom": -0.397, "structure_is_from": "OQMD"}], "energy_above_that_mixture_meV_per_atom": 15}, "notes_on_the_results": {"notes": ["DFT reaches this structure both by itself and after a learned potential has taken the relaxation's first steps. No distortion of lower symmetry was looked for, except any that an order of spins or orbitals brings, so the crystal may be unstable against one.", "The crystal's relaxation moved far from the starting structure.", "The crystal lies 55 meV per atom above another structure of this formula, one from OQMD in space group P6_3/mmc. That structure has a formation energy of −0.351 eV per atom and 36.5 Å³ per atom, and is listed with 8 atoms in its primitive cell. On its own mesh of k-points, that structure's gap is zero in r²SCAN.", "No lower state came from starting with parallel spins."]}, "run_times": {"relaxation_and_ground_state": ["The learned potential PET-MAD, first guess at the structure, which DFT may not use (8 atoms): 14 s on 4 vCPUs (AMD EPYC).", "r²SCAN single point, 5 runs (8 atoms): from 21 s (120 k-points, light settings) to 40 s (120 k-points, spin-polarised, light settings) on 4 vCPUs (Intel Xeon), summing to 2.6 min.", "r²SCAN single point (8 atoms, 336 k-points): 14 s on 16 vCPUs (Intel Xeon).", "r²SCAN relaxation (8 atoms, 144 k-points, 6 steps): 17 s on 16 vCPUs (Intel Xeon).", "r²SCAN relaxation (8 atoms, 60 k-points, 8 steps): 43 s on 4 vCPUs (Intel Xeon).", "r²SCAN single point with band energies (8 atoms, 180 k-points, bands at 252 k-points): 39 s on 16 vCPUs (Intel Xeon).", "Together these used 33 vCPU-minutes."]}}